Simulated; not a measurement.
{"formula": "ZnTiN2", "space_group": "Pna2_1", "property": "band gap", "method": {"name": "HSE06, without phonons or spin–orbit coupling, but for the values that name the coupling", "program": "dft", "known_error": "In our tests on 150 semiconductors to which it gave 1 to 4 eV, HSE06 missed the measured gap by 0.3 eV on average, and was up to about 1 eV too narrow in ionic ones."}, "notes": ["HSE06's band edges were sought on its k-mesh, at points where the ground state's bands lie at or near their edges, and where its own levels pointed to a narrower gap. So a place that symmetry doesn't fix is usually taken from those bands, and is only rough.", "Coordinates of k are in the reciprocal axes of the conventional cell."], "caution": "The crystal's structure or ground state is in some doubt; see the notes after the results.", "values": {"band_gap_eV": 3.54, "gap_type": "indirect", "valence_top_at": "near k = (0.11, 0.5, 0.44)", "conduction_bottom_at": "near k = (0.2, 0, 0)", "least_direct_gap_eV": 3.97, "least_direct_gap_at": "near k = (0, 0.3, 0.43)", "band_gap_with_spin_orbit_eV": 3.53}, "structure": {"cell": {"a": 5.653, "b": 6.525, "c": 5.189}, "sites": [["Zn", "4a", 0.0867, 0.124, 0], ["Ti", "4a", 0.0835, 0.6258, 0.0008], ["N", "4a", 0.0709, 0.6147, 0.6301], ["N", "4a", 0.0896, 0.1349, 0.6058]], "relaxed_in": "r²SCAN", "starting_structure": "a calculated one from the Materials Project"}, "ground_state": {"method": "r²SCAN", "program": "dft", "energy_above_hull_meV_per_atom": 0, "band_gap_eV": 2.69, "magnetic_order": "none"}, "notes_on_the_results": {"notes": ["The gap with spin–orbit coupling is HSE06's, less the 0.01 eV that the coupling takes from the gap in r²SCAN on this structure.", "The remaining notes are on the crystal's structure and ground state.", "Only estimates put some other structures of this formula higher, so one may still be lower. They rest partly on a stored DFT result in the DFT code's r²SCAN, and partly on a structure that a learned potential relaxed, and DFT didn't."]}, "run_times": {"this_property": ["HSE06 single point with band energies (16 atoms, 54 k-points, bands at 6 k-points): 43 s on 16 vCPUs (AMD EPYC).", "r²SCAN+SOC single point with band energies (16 atoms, 48 k-points, with a search for the band edges over many further k-points): 41 s on 16 vCPUs (AMD EPYC).", "Together these used 22 vCPU-minutes.", "Of these, the runs added for a study of the band edges with spin–orbit coupling (methods run: r²SCAN+SOC) used 11 vCPU-minutes.", "A calculation may also rest on runs that weren't added for it."]}}